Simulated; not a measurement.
{"material": "amorphous TiO₂ on monolayer MoSe₂", "family": "amorphous insulators on monolayer channels", "design": {"channel": "MoSe2", "host": "Ti", "guest": null, "share": 0.5, "nitrogen": 0}, "what": "band alignment of amorphous TiO₂ and monolayer MoSe₂, as the mean of 15 stacks", "method": "A stack is periodic, with one perfect trigonal prismatic sheet of 12 formula units between the two faces of a film of the insulator. The film was melted and quenched alone by the learned potential PET-MAD, with every mass set to 25 u, and four hydrogens on each face, which extra anions balance (two H₂O in an oxide). Restraints kept it within 21 Å, the anions apart, and each hydrogen on an anion near its face. That potential, with D3's dispersion, laid the sheet on the film and set the stack's height. Then r²SCAN+rVV10 relaxed its atoms for up to about eight steps at Γ, and r²SCAN at one other k-point lined up the sheet and the film's middle by the potentials at their atoms. The insulator's edges are medians over 6 cells of the glass alone, which PET-MAD quenched and r²SCAN relaxed. They are from PBE0 with 1/ε∞ of exact exchange, in one snapshot of PET-MAD's zero-point and 300 K vibrations. The sheet is cut from the 2H crystal, as r²SCAN+rVV10 relaxes that. Its edges are the free sheet's in HSE06, each moved as spin–orbit coupling moves r²SCAN's. The code is our DFT code, but for the crystal, the spin–orbit shifts and the glass's ε∞, which are VASP's. VASP is version 6.6.1, in our patched build r9 for the channel, and our patched build r10 for the permittivity. Stacks and cells of the glass are tested by their structures, with limits of our own, and those that fail are left out of the means. A stack fails if its film flew apart in the melt, if its film is polarised, if it holds a molecule of N₂, or if it partly crystallised. A cell of the glass fails for either of the last two reasons, and also counts as partly crystallised if neighbouring cations' bond-order vectors q₆ overlap by over 0.5 on average. One with a bond between two anions is also run in r²SCAN on 2×2×2 k-points, and fails unless it has a gap of at least 0.5 eV there. Any that fail several tests are counted under only one. The method's own check against measurements was made without these tests. A film counts as polarised if its ions' formal charges, such as −2 for O, add up to a dipole of over 15 e Å, or if its potential varies by over 1 eV with depth. That potential is r²SCAN's at the atoms, less the bulk glass's, averaged over each of six layers 3 Å deep, and without the part that the two surfaces share in the median of this design's films. In 4 of the 6 cells of the glass that count, the conduction edge passes over a different number of empty levels in the snapshot than at rest, so its shift with the vibrations is partly a change of level. PET-MAD gives forces in two ways, as the gradient of its energy and by a quicker direct prediction, which needn't agree with it. The glass alone was quenched with the gradient. The stacks, and the glasses in the method's own check against measurements, were quenched with the direct forces. The optical permittivity is from r²SCAN in VASP.", "check_against_measurements": {"summary": "This method failed its check, against 20 barriers for holes by photoemission on MoS₂ and WS₂ of one or more layers. A change of insulator was 1.31 eV off (root mean square), where 0.5 was allowed and predicting no change gives 1.28. The values were 1.0 eV off, and the worst, one each of TiO₂ and ZnO, 2.5 eV. Three changes of channel on silica were 0.95 eV off, against 0.57. Six conduction edges by internal photoemission were from 0.4 eV too low to 1.4 eV too high. These figures are from before hydrogen was tethered to the anions in the melt. The channel's gap, which the barrier for electrons subtracts, is unchecked, as are the density, the permittivity and the bonds.", "properties": {}}, "caveats": ["A stack has a gap if r²SCAN gives it over 0.3 eV at its one k-point. The others are averaged in, and the mean is unsound if they are the majority.", "By our own rule, a cell is partly crystallised if its cations' strongest Bragg peak is over half a perfect crystal's. Glassy ones have 0.15 to 0.4 of it, and some lie between.", "The hybrid's gaps of these glasses can miss those of real films by about 2 eV either way. Silica's is 9.9 eV against a measured 8.9 (Afanas'ev and Stesmans, 2000).", "The quick quench leaves defects in some films, such as molecules of water, or silicon with under four anions."], "caution": "Some of these results are doubtful; see the notes after them.", "percent_of_stacks_with_a_gap": 100.0, "channel_gap_ev": 1.799, "values": {"electron_barrier_ev": 0.006, "hole_barrier_ev": 3.011, "insulator_gap_ev": 4.816, "density_g_cm3": 3.211, "optical_permittivity": 4.547}, "standard_errors_of_sampling": {"electron_barrier_ev": 0.065, "hole_barrier_ev": 0.08, "insulator_gap_ev": 0.05, "density_g_cm3": 0.07, "optical_permittivity": 0.113}, "standard_deviation_between_stacks_ev": 0.229, "with_the_glass_edges_from": {"r2scan": {"electron_barrier_ev": -0.739, "hole_barrier_ev": 2.259}, "hse06": {"electron_barrier_ev": -0.195, "hole_barrier_ev": 2.897}, "dielectric_dependent_pbe0_at_rest": {"electron_barrier_ev": 0.057, "hole_barrier_ev": 3.131}}, "tests_of_the_structures": {"stacks": {"calculated": 16, "passed": 15, "polarised": 1}, "cells_of_the_glass": {"calculated": 6, "passed": 6}}, "estimate_for_four_sheets": {"how": "No such stack was calculated. Four free sheets' edges are placed by the potentials at their outermost sheet's atoms, in the monolayer's line-up. They are from a 6×6 k-mesh, which can widen the gap by about 0.1 eV.", "electron_barrier_ev": 0.045, "hole_barrier_ev": 3.232, "channel_gap_ev": 1.539}, "definitions": "The barrier for holes is the channel's valence edge less the insulator's, and that for electrons is the insulator's conduction edge less the channel's. By our own rule, the glass's valence edge passes over one filled level for every 20 anions, which in oxides usually puts it 0.2 to 0.7 eV under the highest, and with nitrogen can put it further. Its conduction edge passes over up to as many empty levels that are spread over fewer than ten atoms.", "notes_on_the_results": {"caveats": ["The barriers rest on the dipoles of the film's faces, which the potential and the assumed amount of hydrogen set, and the standard errors leave that out. The potential feels no long-range field, and nothing keeps a film unpolarised. So a stack's barriers are for the film's middle, between faces whose own can differ by up to 1 eV in the stacks that count. An insulator that is grown on a sheet may meet it quite differently, and its screening of the sheet's gap isn't included."]}, "run_times": ["r²SCAN and HSE06 on the channel in our DFT code, 2 runs (3 to 12 atoms): 10 to 58 s each on 16 vCPUs (AMD EPYC).", "melt and quench of the film with PET-MAD, 16 runs (135 atoms): 877 to 2,241 s each on 4 vCPUs (AMD EPYC, Intel Xeon).", "relaxation of the sheet on the film with PET-MAD and D3, 16 runs (171 atoms): 319 to 635 s each on 4 vCPUs (AMD EPYC, Intel Xeon).", "r²SCAN+rVV10 relaxation of the stack in our DFT code, 16 runs (171 atoms): 70 to 280 s each on 16 vCPUs (AMD EPYC, Intel Xeon).", "melt, quench and vibrations of the glass with PET-MAD, on its energy's gradient, 6 runs (105 atoms): 2,261 to 3,244 s each on 4 vCPUs (Intel Xeon).", "r²SCAN relaxation of the glass in our DFT code, 6 runs (105 atoms): 160 to 539 s each on 16 vCPUs (AMD EPYC).", "levels of the glass in our DFT code, once with HSE06 and twice with dielectric-dependent PBE0, 6 runs (105 atoms): 272 to 1,364 s each on 16 vCPUs (AMD EPYC, Intel Xeon)."]}